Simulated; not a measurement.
{"formula": "V8Mo", "space_group": "I4/mmm", "property": "plasma frequency and Fermi velocity", "method": {"name": "r²SCAN", "program": "The DFT code and BoltzTraP2 26.3.1", "known_error": "In our tests on 28 metals, its plasma frequencies missed the measured ones by 13% in the median and were mostly too high, most of all in the magnets Fe and FeSn, at 1.7 and 2.6 times the measured."}, "notes": ["BoltzTraP2 interpolated the bands from 13233 irreducible k-points. The sums over the Fermi surface are at 300 K, without spin–orbit coupling, averaged over magnetic domains. The plasma frequency is Drude's, unscreened. All electrons are taken to have one mean free path λ, which isn't calculated. Correlations that make electrons heavier are left out.", "These are the figures of the magnetic order that is given, and can change much with that order."], "caution": "The crystal's structure or ground state is in some doubt; see the notes after the results.", "values": {"plasma_frequency_eV": 4.44, "rms_fermi_velocity_1e5_m_per_s": 2.79, "resistivity_times_mean_free_path_1e-16_ohm_m2": 7.58, "lowest_plasma_frequency_eV": 3.71, "highest_plasma_frequency_eV": 5.61, "resistivity_times_mean_free_path_along_best_axis_1e-16_ohm_m2": 4.69, "resistivity_times_mean_free_path_along_worst_axis_1e-16_ohm_m2": 11.0}, "structure": {"cell": {"a": 9.03, "c": 3.006}, "sites": [["V", "8h", 0.3322, 0.3322, 0], ["V", "8i", 0.3365, 0, 0], ["Mo", "2a", 0, 0, 0]], "relaxed_in": "r²SCAN", "starting_structure": "a calculated one from the Alexandria database"}, "ground_state": {"method": "r²SCAN", "program": "dft", "energy_above_hull_meV_per_atom": 14, "magnetic_order": "antiferromagnetic", "kind_of_order_is_decided_in_this_method": false}, "notes_on_the_results": {"notes": ["The plasma frequency is 3.71 eV in the ab plane and 5.61 along c, with a root mean square of 4.44.", "The resistivity times λ is 11.0 × 10⁻¹⁶ Ω m² in the ab plane and 4.69 along c, with a harmonic mean of 7.58.", "The remaining notes are on the crystal's structure and ground state.", "The magnetic order is undecided, since the lowest states are too close to rank with confidence. DFT often gives a metal weak moments that the real one lacks, so this one's may not be real.", "In its magnetic order, a distortion strains the crystal by up to 1.0% and shifts atoms by up to 0.01 Å, which is averaged out in the structure that is given."]}, "run_times": {"this_property": ["r²SCAN single point with band energies, 60 runs (18 atoms, 384 k-points, spin-polarised): from 97 s (bands at 88 k-points) to 4.0 min (bands at 394 k-points) on 16 vCPUs, summing to 2.6 h.", "BoltzTraP2, band interpolation and Boltzmann transport, 4 runs (18 atoms, 38 bands): from 6 s (88 irreducible k-points) to 21 s (1,845 irreducible k-points) on 4 vCPUs, summing to 43 s.", "BoltzTraP2, band interpolation and Boltzmann transport, 2 runs (18 atoms, 38 bands): 60 s (5,114 irreducible k-points) and 10 min (13,233 irreducible k-points) on 32 vCPUs (AMD EPYC).", "Together these used 47 vCPU-hours."]}}